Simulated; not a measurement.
{"formula": "Fe3Ni4", "space_group": "I4/mmm", "property": "relaxed structure and formation energy", "method": {"name": "r²SCAN", "program": "dft", "known_error": "On magnetic metals in our tests, it missed measured formation enthalpies by 0.08 eV per atom and volumes by 2% on average. Its competing phases and elements may have used any of our builds. Put on one zero, their energies agreed within 0.13 meV per atom in nine of ten, but about one magnetic run in fifty ended in another state."}, "notes": ["A learned potential took the relaxation's first steps, and DFT finished it. No distortion of lower symmetry was looked for, except any that an order of spins or orbitals brings, so the crystal may be unstable against one.", "The hull is built from a list of measured and predicted phases of these elements, in the same method. Most of those were relaxed by a learned potential and then loosely by DFT, which in a few left the potential's cell as it was.", "In our tests the cohesive energies of 22 transition metals missed by 0.4 eV per atom on average, and a compound carries its elements' errors in proportion.", "The states at the Fermi level are averaged over about 0.1 eV.", "A label such as Fe1 counts that element's sites, in the structure's order.", "The formation energy is relative to ferromagnetic bcc Fe and ferromagnetic fcc Ni.", "r²SCAN puts the magnetic metals Cr, Fe and Co too low in energy beside many of their compounds, so one that has been made can seem unstable, most of all where that element is among its competing phases. In our tests, the formation energies of CoSb, Co₂P, Zr₂Co, HfCo₂, FeGe, FeSi and Cr₃Si lay about 0.1 to 0.2 eV per atom above measured ones, but those of Pt's alloys with Cr or Fe (CrPt₃, FePt, FePt₃ and Fe₃Pt) lay about as far below.", "r²SCAN can give a metal moments that are too large, or that the real one lacks, and can choose the wrong order."], "caution": "Some of these results are doubtful; see the notes after them.", "structure": {"cell": {"a": 2.864, "c": 19.102}, "sites": [["Fe", "2a", 0, 0, 0], ["Fe", "4e", 0, 0, 0.2892], ["Ni", "4e", 0, 0, 0.1429], ["Ni", "4e", 0, 0, 0.4316]], "relaxed_in": "r²SCAN", "before_relaxation": {"source": "a calculated one from the Alexandria database", "space_group": "I4/mmm", "cell": {"a": 2.94, "c": 18.489}, "sites": [["Fe", "2a", 0, 0, 0], ["Fe", "4e", 0, 0, 0.2891], ["Ni", "4e", 0, 0, 0.1431], ["Ni", "4e", 0, 0, 0.4305]]}}, "values": {"formation_energy_eV_per_atom": -0.028, "energy_above_hull_meV_per_atom": 84, "cohesive_energy_eV_per_atom": 4.69, "band_gap_eV": 0.0, "states_at_fermi_level_per_eV_per_atom": 0.75, "unenhanced_sommerfeld_coefficient_mJ_per_K2_per_mol_of_atoms": 1.76, "density_g_per_cm3": 8.53, "volume_Å3_per_atom": 11.19, "magnetic_order": "ferromagnetic", "kind_of_order_is_decided_in_this_method": true, "net_moment_μB_per_formula_unit": 11.37, "dimensions_of_bonding": 3, "is_polar": false, "nearest_neighbours_Å": {"Fe–Ni": 2.4}, "neighbours": {"Fe1": "10 Ni (8 at 2.41 and 2 at 2.73 Å) and 4 Fe at 2.86 Å", "Fe2": "6 Ni (4 at 2.40, 1 at 2.72 and 1 at 2.79 Å) and 8 Fe (4 at 2.52 and 4 at 2.86 Å)", "Ni1": "6 Fe (4 at 2.40, 1 at 2.73 and 1 at 2.79 Å) and 4 Ni at 2.48 Å", "Ni2": "5 Fe (4 at 2.41 and 1 at 2.72 Å) and 9 Ni (4 at 2.48, 1 at 2.61 and 4 at 2.86 Å)"}, "lowest_mixture_of_other_formulas": [{"formula": "FeNi", "space_group": "P4/mmm", "share_of_atoms": 0.714, "formation_energy_eV_per_atom": -0.105, "structure_is_from": "the Materials Project"}, {"formula": "FeNi3", "space_group": "Pm-3m", "share_of_atoms": 0.286, "formation_energy_eV_per_atom": -0.13, "structure_is_from": "the Materials Project"}], "energy_above_that_mixture_meV_per_atom": 84}, "notes_on_the_results": {"notes": ["In a separate calculation of its elastic constants at 0 K, a strain lowered the structure's energy, so it came out mechanically unstable. These values are for it undistorted.", "Another structure of this formula, one from Alexandria in space group Immm, lies 62 meV per atom below the crystal. That structure has a formation energy of −0.091 eV per atom and 11.1 Å³ per atom, and is listed with 7 atoms in its primitive cell. On its own mesh of k-points, that structure's gap is zero in r²SCAN."]}, "run_times": {"relaxation_and_ground_state": ["The learned potential PET-OMat, first guess at the structure, which DFT may not use (7 atoms): 9 s on 4 vCPUs (AMD EPYC).", "r²SCAN single point, 18 runs: from 6 s (7 atoms, 675 k-points, light settings) to 67 s (7 atoms, 1,152 k-points, spin-polarised) on 4 vCPUs, summing to 5.5 min.", "r²SCAN single point (28 atoms, 400 k-points, spin-polarised, light settings): 76 s on 16 vCPUs (AMD EPYC).", "r²SCAN relaxation, 5 runs (spin-polarised): from 19 s (7 atoms, 1,152 k-points, 5 steps) to 48 s (7 atoms, 484 k-points, 8 steps) on 4 vCPUs, summing to 2.6 min.", "r²SCAN single point (7 atoms, 675 k-points, spin-polarised, light settings): 28 s on 4 vCPUs (Intel Xeon 6975P-C).", "r²SCAN single point with band energies (7 atoms, 1,152 k-points, bands at 245 k-points, spin-polarised): 43 s on 4 vCPUs (Intel Xeon 6975P-C).", "Together these used 58 vCPU-minutes."]}}